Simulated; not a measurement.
{"formula": "LaNbO4", "space_group": "I4_1/a", "property": "pair of antisites", "of": {"defect": "La and Nb on each other's sites", "charge": 0}, "method": {"name": "r²SCAN supercell, relaxed in a fixed cell", "program": "dft", "known_error": "It wasn't checked against measurement; in seven tests a larger cell changed it by up to 0.34 eV, and may change it by more where the two atoms aren't neighbours or leave their sites."}, "notes": ["Two nearby atoms of unlike elements, from among La and Nb, were exchanged in a supercell of 60 atoms that repeats every 10.3 Å, and all atoms were relaxed in the fixed cell.", "Only the neutral defect was calculated, though in a crystal with a gap a charged one may cost less.", "The remaining notes are on the crystal's structure and ground state.", "In a wide-gap oxide of Ti, V, Nb, Ta, Mo or W, the gap in r²SCAN is typically 0 to 15% below the measured edge of absorption, by our tests."], "values": {"energy_to_exchange_two_nearby_atoms_eV": 3.18}, "structure": {"origin_choice": 2, "cell": {"a": 5.406, "c": 11.625}, "sites": [["La", "4a", 0, 0.25, 0.125], ["Nb", "4b", 0, 0.25, 0.625], ["O", "16f", 0.1609, 0.0067, 0.7109]], "relaxed_in": "r²SCAN", "starting_structure": "a calculated one from the Materials Project"}, "ground_state": {"method": "r²SCAN", "program": "dft", "energy_above_hull_meV_per_atom": 0, "magnetic_order": "none"}, "notes_on_the_results": {"notes": ["The cheapest pair is La–Nb (3.82 Å), whose exchange takes 3.18 eV.", "The mean distance to the atoms that were nearest to each site goes from 2.51 to 2.29 Å with Nb on La's site (8 O, which end at 1.83 to 3.23 Å) and from 1.87 to 2.38 Å with La on Nb's site (4 O, which end at 2.28 to 2.53 Å). The distances that shorten by 0.4 Å or more, to under 3.6 Å, are 1 Nb–O from 2.51 to 1.83 Å, 2 Nb–O from 2.51 to 2.00 Å, 1 Nb–O from 2.51 to 2.09 Å, 3 Nb–O from 2.95 to 2.25 Å, 1 Nb–O from 2.95 to 2.53 Å, 1 O–O from 3.82 to 2.79 Å and 4 more, which may include new bonds. Besides, 2 O move by 0.6 to 0.9 Å.", "The crystal's gap in r²SCAN is 4.68 eV, and the swap leaves 8.0 empty states in it, about 4.1 eV above the valence band (from 3.8 to 4.4 eV in this cell). Further empty levels lie down to about 0.1 eV under the conduction band, and its filled levels lie up to about 0.3 eV above the valence band.", "A learned potential (PET-OMat) gave DFT its first guesses, and found no other low minimum by pushing the atoms around this pair, leaving aside any in which it goes back. Also relaxed: La–Nb (3.97 Å), 0.20 eV higher."]}, "run_times": {"this_property": ["The learned potential PET-OMat, relaxations of a supercell with an antisite pair (60 atoms, 2 defect positions): 2.0 min on 16 vCPUs (AMD EPYC).", "r²SCAN relaxation in a fixed cell, 3 runs (60 atoms, 2×2×2 k-mesh): from 28 s (6 steps) to 33 s (9 steps) on 16 vCPUs (AMD EPYC), summing to 93 s.", "r²SCAN single point, 5 runs (60 atoms): from 29 s to 39 s (both of those: 2×2×2 k-mesh, spin-polarised) on 16 vCPUs (AMD EPYC), summing to 2.9 min.", "r²SCAN single point, 2 runs (12 atoms): 6 s (40 k-points) and 8 s (135 k-points) on 4 vCPUs (AMD EPYC).", "Together these used 1.7 vCPU-hours.", "Its runs, timed or not, include those on the perfect crystal."]}}